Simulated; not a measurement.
{"formula": "Rb2EuBr5", "space_group": "Pnma", "property": "electric field gradients and quadrupole couplings", "method": {"name": "r²SCAN+rVV10", "program": "dft", "known_error": "In our tests on 74 crystals, none a known magnet or with a U, 83 quadrupole couplings lay typically 10% from the measured ones, but small ones can be far off, and in four salts with nearly degenerate d orbitals Fe's Mössbauer splittings were mostly 1.6 to 3 times too large."}, "notes": ["The gradients are for atoms at rest. Vzz is the tensor's principal value of largest size. A coupling is the size of eQVzz/h, for the isotope's tabulated quadrupole moment Q (Stone, IAEA, INDC(NDS)-0833, 2021). A site's number counts its element's sites in the structure's order.", "Spin–orbit coupling is left out, which can move the gradients at and beside Eu. In our tests it moved some heavy elements' by next to nothing, and Bi's in Bi₂Se₃ by over half.", "The gradients are those of the magnetic state, whose order, uneven filling of the orbitals or slight distortion can give a site a gradient or an asymmetry that the structure's symmetry forbids. Where it makes a site's atoms differ, the largest is given. An NQR line leaves out the hyperfine field of that order, which would split it.", "The remaining notes are on the crystal's structure and ground state.", "r²SCAN puts Eu's filled 4f levels too high, which narrows the gap of a compound of divalent Eu or closes it, and its volume can be 5% too small. It also binds trivalent Eu too weakly, by about 0.6 eV for each Eu atom beyond its usual error, in our test against measurement.", "Beside the open 4f shell of trivalent Ce, Eu or Yb, the gap in r²SCAN+rVV10 usually opens at the 4f levels, and was 4 to 8 times too narrow in our tests on five oxides.", "r²SCAN+rVV10 can choose the wrong magnetic order, or give one to a crystal that really has none."], "caution": "Some of these results are doubtful; see the notes after them.", "values": {"sites": {"Rb": {"Vzz_1e21_V_per_m2": -1.87, "asymmetry": 0.84, "isotope": "87Rb", "quadrupole_coupling_size_MHz": 6.04, "highest_NQR_line_MHz": 3.36}, "Eu": {"Vzz_1e21_V_per_m2": null}, "Br1": {"Vzz_1e21_V_per_m2": 9.69, "asymmetry": 0.06, "Vzz_axis": "towards a neighbouring Eu", "isotope": "79Br", "quadrupole_coupling_size_MHz": 72.3, "highest_NQR_line_MHz": 36.2}, "Br2": {"Vzz_1e21_V_per_m2": 8.91, "asymmetry": 0.08, "Vzz_axis": "at 16° to its shortest bond (to Eu)", "isotope": "79Br", "quadrupole_coupling_size_MHz": 66.5, "highest_NQR_line_MHz": 33.3}, "Br3": {"Vzz_1e21_V_per_m2": 12.8, "asymmetry": 0.43, "Vzz_axis": "towards a neighbouring Eu", "isotope": "79Br", "quadrupole_coupling_size_MHz": 95.3, "highest_NQR_line_MHz": 49.1}, "Br4": {"Vzz_1e21_V_per_m2": -6.68, "asymmetry": 0.65, "Vzz_axis": "at 80° to its shortest bond (to Eu)", "isotope": "79Br", "quadrupole_coupling_size_MHz": 49.9, "highest_NQR_line_MHz": 26.7}}}, "structure": {"cell": {"a": 13.44, "b": 9.4, "c": 8.402}, "sites": [["Rb", "8d", 0.1689, 0.0091, 0.0742], ["Eu", "4c", 0.0044, 0.25, 0.5655], ["Br", "4c", 0.0073, 0.25, 0.9207], ["Br", "4c", 0.1882, 0.25, 0.3903], ["Br", "4c", 0.2949, 0.25, 0.8529], ["Br", "8d", 0.0712, 0.5423, 0.6724]], "relaxed_in": "r²SCAN+rVV10", "starting_structure": "a guess, made by putting other elements into another crystal's structure, and relaxing or resizing it with learned potentials"}, "ground_state": {"method": "r²SCAN+rVV10", "program": "dft", "energy_above_hull_meV_per_atom": 0, "magnetic_order": "ferromagnetic", "kind_of_order_is_decided_in_this_method": false}, "notes_on_the_results": {"notes": ["In 10²¹ V/m², Vzz comes out as −3.82 (asymmetry 0.49) at Eu. That isn't given as a value, since the f shell isn't half full, and this calculation can't be relied on for which of its orbitals are filled.", "By Löwdin's projections, Br1's p orbital along the axis of Vzz holds 1.79 electrons, and the two across it 1.89 each on average; Br2's p orbital along the axis of Vzz holds 1.79 electrons, and the two across it 1.89 each on average; Br3's p orbital along the axis of Vzz holds 1.76 electrons, and the two across it 1.90 each on average. These counts move charge from anions to cations, so they compare only between sites with like neighbours, and to about 0.03 electron. In our tests an imbalance of under 0.2 electron followed the gradient poorly.", "Where the asymmetry is near 1, Vzz's sign and axis say little.", "The remaining notes are on the crystal's structure and ground state.", "Its Eu has a moment of about 6 μB, which marks it as trivalent, or nearly so. The real trivalent ion has no moment in its ground state, since its orbital moment, which is left out here, cancels its spin. r²SCAN+rVV10 also puts its one empty majority-spin 4f level at or just above the Fermi level, which closes any real gap or makes it far too narrow.", "The magnetic order is undecided, since the lowest states are too close to rank with confidence."]}, "run_times": {"this_property": ["r²SCAN+rVV10 single point with electric field gradients (32 atoms, 64 k-points, spin-polarised): 3.0 min on 16 vCPUs (Intel Xeon).", "r²SCAN+rVV10 single point (32 atoms, 64 k-points, spin-polarised): 3.7 min on 16 vCPUs (Intel Xeon).", "Together these used 1.8 vCPU-hours."]}}